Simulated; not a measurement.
{"formula": "Mn2SiSe4", "space_group": "Pnma", "property": "a calculation that gave no result", "of": {"calculation": "magnetocrystalline anisotropy", "settings": {"functional": "r2SCAN", "self-consistent": false}}, "method": {"name": "magnetocrystalline anisotropy, for the crystal as relaxed in r²SCAN", "program": "dft"}, "notes": ["The remaining notes are on the crystal's structure and ground state.", "r²SCAN can choose the wrong magnetic order, or give one to a crystal that really has none."], "caution": "The crystal's structure or ground state is in some doubt; see the notes after the results.", "structure": {"cell": {"a": 13.281, "b": 7.755, "c": 6.238}, "sites": [["Mn", "4a", 0, 0, 0], ["Mn", "4c", 0.2313, 0.25, 0.4926], ["Si", "4c", 0.4114, 0.25, 0.9058], ["Se", "4c", 0.0696, 0.25, 0.7421], ["Se", "4c", 0.4077, 0.25, 0.2673], ["Se", "8d", 0.1679, 0.5191, 0.2493]], "relaxed_in": "r²SCAN", "starting_structure": "a calculated one from the Materials Project"}, "ground_state": {"method": "r²SCAN", "program": "dft", "energy_above_hull_meV_per_atom": 7, "magnetic_order": "antiferromagnetic"}, "notes_on_the_results": {"notes": ["The anisotropy is not settled, since the spins' response to spin–orbit coupling comes out unstable. An unstable response may be the method's fault, or the calculated collinear order may be no minimum.", "The remaining notes are on the crystal's structure and ground state.", "Without a U, the gap in r²SCAN of a compound with moments on an open d shell can be several times too narrow."]}, "run_times": {"this_calculation": ["r²SCAN single point with force-theorem magnetic anisotropy (28 atoms, 18 k-points, spin-polarised): 2.1 min on 16 vCPUs (AMD EPYC).", "pymatgen, Ewald sums of magnetic dipoles: 1 s on 4 vCPUs (Intel Xeon).", "r²SCAN single point with force-theorem magnetic anisotropy, stopped by an error, 3 runs (28 atoms, 18 k-points, 144-point k-mesh for the non-self-consistent bands, spin-polarised): 7.0 to 10 min each on 16 vCPUs (AMD EPYC), summing to 27 min.", "Together these used 7.7 vCPU-hours."]}}